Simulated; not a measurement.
{"formula": "RbPaCl14", "space_group": "P1", "property": "Bader charges", "method": {"name": "r²SCAN+rVV10, with Bader's analysis of the density", "program": "our DFT code", "known_error": "In our tests on over 100 crystals, our DFT code's and VASP's mean charges of an element differed by 0.01 e in the median, and by about 0.3 e at most, in perchlorates, where our DFT code's match a calculation with all the electrons."}, "notes": ["Sites are numbered by element in the order of the structure's list, and are given only where an element's atoms differ by 0.05 e or more.", "A Bader charge is not an oxidation state: in a salt it's usually smaller, and in an alloy it also counts how the atoms share the space.", "Our own script averages the atoms' charges, and gives any maximum of the density on a bond between two like atoms of a non-metal or metalloid to those atoms.", "The values leave out spin–orbit coupling.", "The remaining notes are on the crystal's structure and ground state.", "Few compounds of Pa have been made, so a missing competing phase is likelier than usual.", "DFT overbinds the Cl₃⁻ ion. In our test of the free ion, Cl⁻ and Cl₂ bind by 1.07 eV in CCSD(T), but by 1.50 in r²SCAN and 1.29 in HSE06. So a crystal that holds it can seem more stable than it is, by about that difference for each ion. In our tests on three salts of Br₃⁻ and I₃⁻, which are measured from the solid halogens, r²SCAN and HSE06 differed by under 0.1 eV, against 0.6 to 0.7 for those of F₃⁻.", "r²SCAN+rVV10 can choose the wrong magnetic order, or give one to a crystal that really has none."], "caution": "The crystal's structure or ground state is in some doubt; see the notes after the results.", "structure": {"cell": {"a": 6.5, "b": 8.812, "c": 9.694, "alpha": 99.56, "beta": 93.66, "gamma": 120.54}, "sites": [["Rb", "1a", 0, 0, 0], ["Pa", "1a", 0.9866, 0.4899, -0.0079], ["Cl", "1a", -0.0157, 0.7112, 0.1963], ["Cl", "1a", 0.0127, 0.5053, 0.5], ["Cl", "1a", 0.3204, 0.7603, 0.914], ["Cl", "1a", 0.3014, 0.4638, 0.137], ["Cl", "1a", 0.2247, 0.8317, 0.5759], ["Cl", "1a", 0.2355, 0.3509, 0.4635], ["Cl", "1a", 0.3269, 0.1732, 0.3633], ["Cl", "1a", 0.3269, 0.0828, 0.6998], ["Cl", "1a", 0.6679, 0.5154, 0.8422], ["Cl", "1a", 0.6555, 0.222, 0.0775], ["Cl", "1a", 0.6858, 0.7623, 0.6524], ["Cl", "1a", 0.6611, -0.014, 0.3002], ["Cl", "1a", 0.7155, 0.845, 0.4492], ["Cl", "1a", 0.9721, 0.264, 0.7856]], "relaxed_in": "r²SCAN+rVV10", "starting_structure": "a calculated one from the Alexandria database"}, "values": {"mean_charges_e": {"Rb": 0.89, "Pa": 2.66, "Cl": -0.25}, "charges_of_unlike_sites_e": {"Cl1": -0.58, "Cl2": -0.13, "Cl3": -0.59, "Cl4": -0.57, "Cl5": 0.12, "Cl6": 0.13, "Cl7": -0.07, "Cl8": -0.08, "Cl9": -0.55, "Cl10": -0.59, "Cl11": -0.12, "Cl12": -0.14, "Cl13": 0.19, "Cl14": -0.57}, "mean_basin_volumes_Å3": {"Rb": 28.9, "Pa": 17.5, "Cl": 29.6}}, "ground_state": {"method": "r²SCAN+rVV10", "program": "our DFT code", "energy_above_hull_meV_per_atom": 127, "magnetic_order": "ferromagnetic", "kind_of_order_is_decided_in_this_method": false}, "notes_on_the_results": {"notes": ["The remaining notes are on the crystal's structure and ground state.", "The crystal's relaxation moved far from the starting structure.", "The crystal's strongest bonds, judged by their lengths, formed chains before its relaxation, and now form a three-dimensional network.", "Started from a learned potential's guess instead, DFT relaxes the crystal into another form, with space group P1 and 29.98 Å³ per atom, which is 96 meV per atom lower, and which the energy above the hull doesn't count.", "The magnetic order is undecided, since the lowest states are too close to rank with confidence.", "Where a spin is spread over several atoms, as here, the gap in r²SCAN+rVV10 was typically about half of HSE06's in our tests."]}, "run_times": {"this_property": ["Our DFT code, r²SCAN+rVV10 single point with Bader charges (16 atoms, 100 k-points, spin-polarised): 1.7 min on 16 vCPUs (Intel Xeon)."]}}